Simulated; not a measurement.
{"formula": "Ti4GaGeN2", "space_group": "P-6m2", "property": "electric field gradients and quadrupole couplings", "method": {"name": "r²SCAN", "program": "dft", "known_error": "In our tests on 74 crystals, 83 quadrupole couplings of various elements lay typically 10% from the measured ones, and within 25% four times in five, though small ones can be far off."}, "notes": ["The gradients are for atoms at rest. Vzz is the tensor's principal value of largest size. A coupling is the size of eQVzz/h, for the isotope's tabulated quadrupole moment Q (Stone, IAEA, INDC(NDS)-0833, 2021). A site's number counts its element's sites in the structure's order."], "caution": "Some of these results are doubtful; see the notes after them.", "values": {"sites": {"Ti1": {"Vzz_1e21_V_per_m2": 0.18, "asymmetry": 0.0, "isotope": "49Ti", "quadrupole_coupling_size_MHz": 1.1, "highest_NQR_line_MHz": 0.235}, "Ti2": {"Vzz_1e21_V_per_m2": 0.93, "asymmetry": 0.0, "isotope": "49Ti", "quadrupole_coupling_size_MHz": 5.57, "highest_NQR_line_MHz": 1.19}, "Ga": {"Vzz_1e21_V_per_m2": -14.8, "asymmetry": 0.0, "Vzz_axis": "along c", "isotope": "69Ga", "quadrupole_coupling_size_MHz": 61.0, "highest_NQR_line_MHz": 30.5}, "Ge": {"Vzz_1e21_V_per_m2": -19.6, "asymmetry": 0.0, "isotope": "73Ge", "quadrupole_coupling_size_MHz": 92.8, "highest_NQR_line_MHz": 15.5}, "N": {"Vzz_1e21_V_per_m2": 0.15, "asymmetry": 0.0, "isotope": "14N", "quadrupole_coupling_size_MHz": 0.074, "highest_NQR_line_MHz": 0.055}}}, "structure": {"cell": {"a": 3.012, "c": 13.043}, "sites": [["Ti", "2g", 0, 0, 0.3424], ["Ti", "2h", "1/3", "2/3", 0.1655], ["Ga", "1a", 0, 0, 0], ["Ge", "1d", "1/3", "2/3", 0.5], ["N", "2i", "2/3", "1/3", 0.2525]], "relaxed_in": "r²SCAN", "starting_structure": "a calculated one from the Open Quantum Materials Database"}, "ground_state": {"method": "r²SCAN", "program": "dft", "energy_above_hull_meV_per_atom": 28, "magnetic_order": "none"}, "notes_on_the_results": {"notes": ["By Löwdin's projections, Ga's p orbital along the axis of Vzz holds 1.08 electrons, and the two across it 0.67 each on average. These counts move charge from anions to cations, so they compare only between sites with like neighbours, and to about 0.03 electron. In our tests such counts followed large changes of a gradient, but not always those of about 10%.", "At Ti1, Ti2, Ge and N, a coarser mesh of k-points may change the gradient by up to a quarter, or by 0.04 × 10²¹ V/m² where it is small."]}, "run_times": {"this_property": ["r²SCAN single point with electric field gradients (8 atoms, 5,103 k-points): 16 s on 16 vCPUs (AMD EPYC).", "r²SCAN single point with electric field gradients (8 atoms, 2,205 k-points): 27 s on 4 vCPUs (AMD EPYC).", "r²SCAN single point (8 atoms, 1,024 k-points): 23 s on 4 vCPUs (AMD EPYC).", "Together these used 7.6 vCPU-minutes."]}}